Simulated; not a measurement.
{"formula": "MnCo3Zn", "space_group": "Cmcm", "property": "magnetocrystalline anisotropy and orbital moments", "method": {"name": "r²SCAN with spin–orbit coupling, in the projected form, by second variation, summed by tetrahedra", "program": "dft", "known_error": "On 20 ferromagnetic metals in our tests, given their measured structures and orders, it had the measured easy direction for 16 and the anisotropy constant within a factor of two for 10, but another order can reverse its sign. r²SCAN has no unique form for spins that can tilt. On 60 random magnets with small cells, in the DFT code but with smearing, older PAW data and coarser k-meshes, the spin–orbit part in its multicollinear form, which we trust less, differed from the projected form's by a median of 21%, and had the other sign for 6. In the projected form, second variation came within 10% of self-consistent runs for 56 of the 58 of those that had both."}, "notes": ["The anisotropy field is 2K/M, the magnetic hardness is √(K/μ₀M²), and the bound on the energy product is for a coercivity as large as that field.", "The anisotropy is for 0 K, and includes the dipolar energy. We haven't tested the orbital moments against measurements.", "An element's sites are numbered as they come in the structure.", "The remaining notes are on the crystal's structure and ground state.", "r²SCAN puts the magnetic metals Cr, Fe and Co too low in energy beside many of their compounds, so one that has been made can seem unstable, most of all where that element is among its competing phases.", "r²SCAN can give a metal moments that are too large, or that the real one lacks, and can choose the wrong order."], "values": {"anisotropy_constant_MJ_per_m3": 0.24, "anisotropy_energy_meV_per_magnetic_atom": 0.022, "easy_axis": "a", "hard_axis": "b", "direction_is_clear_of_the_k_point_error": true, "anisotropy_field_T": 0.37, "magnetic_hardness_parameter": 0.34, "bound_on_the_energy_product_kJ_per_m3": 366, "spin_magnetisation_T": 1.61, "orbital_moments_μB": {"spins along a": {"Mn": 0.016, "Co1": 0.074, "Co2": 0.075, "Co3": 0.087}, "spins along c": {"Mn": 0.016, "Co1": 0.081, "Co2": 0.071, "Co3": 0.076}}}, "structure": {"cell": {"a": 4.014, "b": 14.516, "c": 4.008}, "sites": [["Mn", "4c", 0, 0.1529, 0.25], ["Co", "4c", 0, 0.5422, 0.25], ["Co", "4c", 0, 0.7496, 0.25], ["Co", "4c", 0, 0.9572, 0.25], ["Zn", "4c", 0, 0.3501, 0.25]], "relaxed_in": "r²SCAN", "starting_structure": "a calculated one from the Alexandria database"}, "ground_state": {"method": "r²SCAN", "program": "dft", "energy_above_hull_meV_per_atom": 68, "magnetic_order": "ferromagnetic"}, "notes_on_the_results": {"notes": ["Spin–orbit coupling is added to the collinear state by second variation. In r²SCAN the spin moments within atomic spheres are Mn 3.21, Co1 1.94, Co2 1.45, Co3 1.95, Zn −0.08 μB. The magnetic atoms are taken to be those of Mn, Co1, Co2 and Co3.", "The easiest direction is a. Spins along c cost 0.0216 meV per magnetic atom more, and along b, the hardest, 0.0502. The barrier between the first two is K = 0.237 MJ/m³, to within about 0.035 from the k-points and how they are summed.", "In meV per magnetic atom, the energy along c less that along a is made of +0.0160 from spin–orbit coupling in second variation with smearing, +0.0063 from removing the smearing and −0.0007 from the dipolar fields between the atoms (without a sample's shape). Half the change in each element's spin–orbit energy is Mn −0.0032, Co +0.0173, Zn +0.0016. That splits what two elements cause together equally between them, and would add up to the first part if second order were exact.", "Orbital moments are means over a site's atoms, projected on orthogonalised (Löwdin) atomic orbitals, in second variation, and positive where parallel to the atom's spin.", "The dipolar part is summed over the spin density of the run without spin–orbit coupling. It leaves out each atom's field on itself, taking an atom to be all the points that lie nearest to it. With touching spheres as the atoms, it would be −0.0009 meV per magnetic atom, in place of −0.0007.", "In its projected form, r²SCAN sees the spin density only along the direction that is being tested, so a tilt of the spins away from that direction has no exchange field.", "The finest k-mesh has 2,592 points. The directions' energies are summed on it by tetrahedra, which have no smearing but converge more slowly with the k-mesh. The density, the spin and orbital moments and the elements' shares have a Gaussian smearing of 0.1 eV. The PAW data and the cutoff, of 561 eV, are the defaults of the DFT code."]}, "run_times": {"this_property": ["r²SCAN single point (10 atoms, 324 k-points, spin-polarised): 36 s on 4 vCPUs (Intel Xeon).", "NumPy and SciPy, dipolar sum over the spin density: 5 s on 4 vCPUs (Intel Xeon).", "r²SCAN single point with force-theorem magnetic anisotropy, continued from the converged state (10 atoms, 324 k-points, 2,592-point k-mesh for the non-self-consistent bands, spin-polarised): 5.2 min on 4 vCPUs (Intel Xeon).", "Together these used 24 vCPU-minutes."]}}